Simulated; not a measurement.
{"formula": "GaPSeS3", "space_group": "P1", "property": "point defect", "of": {"defect": "S on Ga's site"}, "method": {"name": "HSE06 supercell at one k-point, with the atoms held where r²SCAN left them after a search in PBEsol, and corrected for its size", "program": "VASP 6.6.1, with our DFT code for the band gap and the permittivities, and pydefect 0.10.1 for the correction", "known_error": "This sort of defect wasn't checked systematically, but donors' levels deeper than 0.1 eV were 0.3 eV from measured ones on average, and anion vacancies' 0.5 eV; it binds localised holes less deeply than our study in r²SCAN, by up to 2 eV in the widest gaps."}, "notes": ["Charges from +3 to −1 were calculated, in a supercell of 48 atoms whose images lie 11.2 Å apart. There, at one mean-value k-point, away from Γ, VASP relaxed 20 defect structures with PBEsol, and then, with r²SCAN, the best at each charge that the defect held. A relaxation stops, often at its first step in the second functional, once it is predicted to gain under 4 meV more in the first or 8 meV in the second, and that gain is counted. One that runs out of steps may have up to 50 meV left. The size correction (after Kumagai and Oba) uses a static permittivity of 7.6 to 9.2 by axis.", "VASP then ran HSE06 on six of the defect's structures and on the perfect cell, with the atoms held. Those are the states that were stable in r²SCAN or might become so, and the hybrid hasn't tested any other charge. The valence-band top is the perfect cell's highest level, moved by r²SCAN's step from its k-point to the true top, and the gap of 3.1 eV is HSE06's by our DFT code.", "Only the nearest neighbours are listed, so longer bonds may be left out.", "The remaining notes are on the crystal's structure and ground state.", "The gap in r²SCAN is typically 20 to 30% too narrow, by our tests."], "caution": "Some of these results are doubtful; see the notes after them.", "values": {"host_band_gap_eV": 3.14, "stable_charges": [2, 1, 0, -1], "transition_levels": [{"charges": "+2/+1", "above_valence_band_eV": 0.46, "below_conduction_band_eV": 2.68}, {"charges": "+1/0", "above_valence_band_eV": 0.76, "below_conduction_band_eV": 2.38}, {"charges": "0/-1", "above_valence_band_eV": 1.02, "below_conduction_band_eV": 2.11}]}, "structure": {"cell": {"a": 5.611, "b": 5.718, "c": 5.937, "alpha": 117.49, "beta": 118.06, "gamma": 90.1}, "sites": [["Ga", "1a", 0, 0, 0], ["P", "1a", 0.2567, 0.7616, 0.5057], ["Se", "1a", 0.8854, 0.4092, 0.2509], ["S", "1a", 0.1543, 0.0935, 0.7446], ["S", "1a", 0.3552, 0.8577, 0.2605], ["S", "1a", 0.5937, 0.6569, 0.7444]], "relaxed_in": "r²SCAN", "starting_structure": "a calculated one from the Open Quantum Materials Database"}, "ground_state": {"method": "r²SCAN", "program": "our DFT code", "energy_above_hull_meV_per_atom": 3, "magnetic_order": "none"}, "notes_on_the_results": {"notes": ["As the Fermi level rises through the gap, the defect's charge goes from +2 to +1, then 0, then −1. (+2/+1) lies 0.46 eV above the valence-band top and 2.68 eV below the conduction-band bottom. (+1/0) lies 0.76 eV above the valence-band top and 2.38 eV below the conduction-band bottom. (0/−1) lies 1.02 eV above the valence-band top and 2.11 eV below the conduction-band bottom.", "Counting from the valence-band top, the study from r²SCAN's energies, in the same gap, has (+2/+1) at 0.21 eV; (+1/0) unsettled at 0.72 eV; (0/−1) at 1.24 eV. That study's energy at a charge of 0 isn't plain r²SCAN's, whose self-interaction tends to spread a carrier. The trapped hole's energy is taken from its orbital, as calculated in the same structure without that carrier.", "At a charge of +2, with one unpaired electron and 61% of the atoms' spin on one Se, it has 2 S at 2.02 to 2.11 Å, where Ga had 3 S at 2.31 Å and 1 Se at 2.41 Å (of which 1 Se is now 3.12 Å away and 1 S is now 3.31 Å away), and lies 0.5 Å off the site, and one S atom has moved 1.1 Å away from the defect's site, and one S and one Se have formed a bond of 2.34 Å. At a charge of +1, it has 2 S at 2.11 to 2.40 Å and 1 Se at 2.26 Å, where Ga had 3 S at 2.31 Å and 1 Se at 2.41 Å (of which 1 S is now 2.83 Å away), and lies 0.4 Å off the site. At a charge of 0, with one unpaired electron and 77% of the atoms' spin on three S and one Se, it has 1 S at 2.11 Å and 1 Se at 2.20 Å, where Ga had 3 S at 2.31 Å and 1 Se at 2.41 Å (of which 2 S are now 2.81 to 3.09 Å away), and lies 0.6 Å off the site. At a charge of −1, it has 1 S at 2.03 Å and 1 Se at 2.22 Å, where Ga had 3 S at 2.31 Å and 1 Se at 2.41 Å (of which 2 S are now 3.06 to 3.30 Å away), and lies 0.8 Å off the site, and one S atom has moved 1.1 Å away from the defect's site.", "With self-interaction taken out, the study in r²SCAN traps a hole 1.24 eV from the valence-band top, at a charge of 0. Methods can differ by half an eV or more on such a carrier, even on one structure.", "HSE06 often makes so wide a gap too narrow, by a few tenths of an eV or, in the widest, by over 2 eV, so levels may lie further from one edge or both than is given, and one just inside the true gap may be missed."]}, "run_times": {"this_property": ["Our DFT code, r²SCAN single point (6 atoms, 4×4×4 k-mesh): 14 s on 4 vCPUs (Intel Xeon).", "Our DFT code, HSE06 single point with band energies (6 atoms, 4×4×4 k-mesh, bands at 2 k-points): 35 s on 16 vCPUs (AMD EPYC).", "Our DFT code, r²SCAN single point with band energies (6 atoms, 5×5×5 k-mesh, bands at 4 k-points): 23 s on 4 vCPUs (Intel Xeon).", "Our DFT code, r²SCAN DFPT Γ-point phonons, permittivity and Born charges with their ground state (6 atoms, 120 k-points, further k-points of its own for the field's response): 30 s on 16 vCPUs (AMD EPYC).", "pydefect, finite-size charge corrections, 32 runs: 2 to 5 s each on 4 vCPUs, summing to 88 s.", "Its runs, timed or not, include those on the perfect crystal, and the semilocal search for the defect's structures."]}}